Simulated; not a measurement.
{"formula": "TiRhAl", "space_group": "P6_3/mmc", "property": "plasma frequency and Fermi velocity", "method": {"name": "r²SCAN", "program": "The DFT code and BoltzTraP2 26.3.1", "known_error": "In our tests on 28 metals, its plasma frequencies missed the measured ones by 13% in the median and were mostly too high, most of all in the magnets Fe and FeSn, at 1.7 and 2.6 times the measured."}, "notes": ["BoltzTraP2 interpolated the bands from 4063 irreducible k-points. The sums over the Fermi surface are at 300 K, without spin–orbit coupling, averaged over magnetic domains. The plasma frequency is Drude's, unscreened. All electrons are taken to have one mean free path λ, which isn't calculated. Correlations that make electrons heavier are left out.", "These are the figures of the magnetic order that is given, and can change much with that order."], "caution": "The crystal's structure or ground state is in some doubt; see the notes after the results.", "structure": {"cell": {"a": 4.402, "c": 5.247}, "sites": [["Ti", "2a", 0, 0, 0], ["Rh", "2c", "1/3", "2/3", 0.25], ["Al", "2d", "1/3", "2/3", 0.75]], "relaxed_in": "r²SCAN", "starting_structure": "a calculated one from the Alexandria database"}, "values": {"plasma_frequency_eV": 3.71, "rms_fermi_velocity_1e5_m_per_s": 4.39, "resistivity_times_mean_free_path_1e-16_ohm_m2": 16.8, "lowest_plasma_frequency_eV": 3.09, "highest_plasma_frequency_eV": 3.99, "resistivity_times_mean_free_path_along_best_axis_1e-16_ohm_m2": 14.3, "resistivity_times_mean_free_path_along_worst_axis_1e-16_ohm_m2": 26.2}, "ground_state": {"method": "r²SCAN", "program": "dft", "energy_above_hull_meV_per_atom": 70, "magnetic_order": "antiferromagnetic"}, "notes_on_the_results": {"notes": ["The plasma frequency is 3.99 eV in the ab plane and 3.09 along c, with a root mean square of 3.71. On their own k-mesh, these sums have 0.40 states per eV and atom at the Fermi level.", "The resistivity times λ is 14.3 × 10⁻¹⁶ Ω m² in the ab plane and 26.2 along c, with a harmonic mean of 16.8.", "The remaining notes are on the crystal's structure and ground state.", "DFT often gives a metal weak moments that the real one lacks, so this one's may not be real.", "In its magnetic order, a distortion shifts atoms by up to 0.02 Å, which is averaged out in the structure that is given."]}, "run_times": {"this_property": ["r²SCAN single point with band energies, 17 runs (12 atoms, 864 k-points, spin-polarised): from 35 s (bands at 78 k-points) to 82 s (bands at 320 k-points) on 16 vCPUs (AMD EPYC), summing to 18 min.", "BoltzTraP2, band interpolation and Boltzmann transport, 4 runs (12 atoms, 18 bands): from 6 s (78 irreducible k-points) to 20 s (1,408 irreducible k-points) on 4 vCPUs (AMD EPYC), summing to 43 s.", "BoltzTraP2, band interpolation and Boltzmann transport (12 atoms, 18 bands, 4,063 irreducible k-points): 1.7 min on 32 vCPUs (AMD EPYC).", "Together these used 5.6 vCPU-hours."]}}